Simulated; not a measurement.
{"material": "amorphous ZnZrO₃ on 4H-SiC", "family": "amorphous insulators on GaN and silicon carbide", "design": {"channel": "4H-SiC", "host": "Zr", "guest": "Zn", "share": 0.5, "nitrogen": 0}, "what": "one periodic stack of amorphous ZnZrO₃ and 4H-SiC(0001), with two interfaces", "formula": "Zn21Zr21C120H24O75Si120", "method": "Quenched from the melt with the learned potential PET-MAD, and partly relaxed in r²SCAN with the channel's inner planes held. The barriers use this stack's line-up, HSE06 edges for the channel, and dielectric-dependent PBE0 edges for the vibrating glass. The channel is two mirrored halves, whose backs are capped with hydrogen and face each other across a gap.", "check_against_measurements": {"summary": "Barriers for holes were compared with 18 photoemission values from three groups, mostly of simple oxides on GaN. A change of insulator within one group's values was 0.63 eV off, against 1.03 eV for predicting no change, but among the metal oxides alone it was hardly better than predicting no change. Barriers for electrons failed the same check (1.6 eV off, no better than no change), and oxynitrides, the interface's own dipole and the other properties are unchecked.", "properties": {"barrier for holes": {"bar": "missed, with an error in a change of 0.63 eV, where 0.5 was allowed and predicting no change gives 1.03", "least_change_taken_as_resolved": "0.65 eV"}}, "failed": {"barrier for electrons": "an error in a change of 1.63 eV, against a bar of 0.50 and 1.60 for predicting no change"}}, "known_limit": "Against 12 measured cases on GaN and SiC, ten of this method's conduction edges were within about 0.8 eV, as often high as low. MgO's was about 3 eV too low, and that of an oxide of Al and Ti 1.5 eV too high. So a change in the barrier for electrons between insulators was no better than predicting none.", "caveats": ["By our own rule, a cell is partly crystallised if its cations' strongest Bragg peak is over half a perfect crystal's. Glassy ones have 0.15 to 0.4 of it, and some lie between.", "The hybrid's gaps of these glasses can miss those of real films by about 2 eV either way. Silica's is 9.9 eV against a measured 8.9 (Afanas'ev and Stesmans, 2000), and MgO's barriers on GaN are 2.3 eV for holes and 0.1 for electrons, against a measured 1.2 and 2.8 (Supardan and colleagues, 2019)."], "quench_ps": 14.4, "partly_crystallised": false, "strongest_bragg_peak_of_the_cations": 0.204, "barriers_ev": {"electrons": -0.035, "holes": 1.966}, "r2scan_gap_at_one_k_point_ev": 2.495, "largest_force_left_ev_angstrom": 0.119, "structure_from_learned_potential": {"lattice_angstrom": [[9.228, 5.328, 0.0], [-9.228, 5.328, 0.0], [0.0, 0.0, 43.863]], "sites_fractional": [["Si", 0.9965, 0.4992, 0.6252], ["Si", 0.1668, 0.8365, 0.6249], ["Si", 0.0003, 0.0028, 0.6246], ["Si", 0.1663, 0.3361, 0.6245], ["Si", 0.3331, 0.6673, 0.6252], ["Si", 0.3333, 0.1685, 0.626], ["Si", 0.4991, 0.501, 0.6248], ["Si", 0.6679, 0.8347, 0.6251], ["Si", 0.4987, 0.0015, 0.6244], ["Si", 0.6669, 0.3329, 0.6247], ["Si", 0.8331, 0.6662, 0.6244], ["Si", 0.8325, 0.1651, 0.6251], ["C", 0.1653, 0.6676, 0.6116], ["C", 0.3324, 0.0018, 0.6106], ["C", 0.1675, 0.1688, 0.6111], ["C", 0.3332, 0.5017, 0.6102], ["C", 0.4997, 0.8344, 0.6111], ["C", 0.4999, 0.3336, 0.6113], ["C", 0.6671, 0.6673, 0.6107], ["C", 0.8337, 0.0003, 0.6104], ["C", 0.6663, 0.1665, 0.6106], ["C", 0.8321, 0.4999, 0.6104], ["C", 0.9996, 0.8344, 0.6107], ["C", 0.9983, 0.3339, 0.6107], ["Si", 0.1664, 0.6667, 0.5678], ["Si", 0.3331, 0.0004, 0.5675], ["Si", 0.1669, 0.1671, 0.5676], ["Si", 0.3333, 0.5004, 0.5674], ["Si", 0.4999, 0.8334, 0.5677], ["Si", 0.4997, 0.3331, 0.5677], ["Si", 0.6667, 0.6668, 0.5675], ["Si", 0.8334, 0.0, 0.5674], ["Si", 0.6666, 0.1666, 0.5674], ["Si", 0.833, 0.4998, 0.5673], ["Si", 0.9998, 0.8335, 0.5674], ["Si", 0.9996, 0.3334, 0.5676], ["C", 0.1667, 0.5, 0.5531], ["C", 0.3333, 0.8333, 0.5531], ["C", 0.1667, 1.0, 0.5531], ["C", 0.3333, 0.3333, 0.5531], ["C", 0.5, 0.6667, 0.5531], ["C", 0.5, 0.1667, 0.5531], ["C", 0.6667, 0.5, 0.5531], ["C", 0.8333, 0.8333, 0.5531], ["C", 0.6667, 1.0, 0.5531], ["C", 0.8333, 0.3333, 0.5531], ["C", 0.0, 0.6667, 0.5531], ["C", 0.0, 0.1667, 0.5531], ["Si", 0.1667, 0.5, 0.51], ["Si", 0.3333, 0.8333, 0.51], ["Si", 0.1667, 1.0, 0.51], ["Si", 0.3333, 0.3333, 0.51], ["Si", 0.5, 0.6667, 0.51], ["Si", 0.5, 0.1667, 0.51], ["Si", 0.6667, 0.5, 0.51], ["Si", 0.8333, 0.8333, 0.51], ["Si", 0.6667, 1.0, 0.51], ["Si", 0.8333, 0.3333, 0.51], ["Si", 0.0, 0.6667, 0.51], ["Si", 0.0, 0.1667, 0.51], ["C", 0.1667, 0.6667, 0.4956], ["C", 0.3333, 0.0, 0.4956], ["C", 0.1667, 0.1667, 0.4956], ["C", 0.3333, 0.5, 0.4956], ["C", 0.5, 0.8333, 0.4956], ["C", 0.5, 0.3333, 0.4956], ["C", 0.6667, 0.6667, 0.4956], ["C", 0.8333, 0.0, 0.4956], ["C", 0.6667, 0.1667, 0.4956], ["C", 0.8333, 0.5, 0.4956], ["C", 0.0, 0.8333, 0.4956], ["C", 0.0, 0.3333, 0.4956], ["Si", 0.1667, 0.6667, 0.4525], ["Si", 0.3333, 0.0, 0.4525], ["Si", 0.1667, 0.1667, 0.4525], ["Si", 0.3333, 0.5, 0.4525], ["Si", 0.5, 0.8333, 0.4525], ["Si", 0.5, 0.3333, 0.4525], ["Si", 0.6667, 0.6667, 0.4525], ["Si", 0.8333, 0.0, 0.4525], ["Si", 0.6667, 0.1667, 0.4525], ["Si", 0.8333, 0.5, 0.4525], ["Si", 0.0, 0.8333, 0.4525], ["Si", 0.0, 0.3333, 0.4525], ["C", 1.0, 0.5, 0.4383], ["C", 0.1667, 0.8333, 0.4383], ["C", 0.0, 0.0, 0.4383], ["C", 0.1667, 0.3333, 0.4383], ["C", 0.3333, 0.6667, 0.4383], ["C", 0.3333, 0.1667, 0.4383], ["C", 0.5, 0.5, 0.4383], ["C", 0.6667, 0.8333, 0.4383], ["C", 0.5, 1.0, 0.4383], ["C", 0.6667, 0.3333, 0.4383], ["C", 0.8333, 0.6667, 0.4383], ["C", 0.8333, 0.1667, 0.4383], ["Si", 1.0, 0.5, 0.3952], ["Si", 0.1667, 0.8333, 0.3952], ["Si", 0.0, 0.0, 0.3952], ["Si", 0.1667, 0.3333, 0.3952], ["Si", 0.3333, 0.6667, 0.3952], ["Si", 0.3333, 0.1667, 0.3952], ["Si", 0.5, 0.5, 0.3952], ["Si", 0.6667, 0.8333, 0.3952], ["Si", 0.5, 1.0, 0.3952], ["Si", 0.6667, 0.3333, 0.3952], ["Si", 0.8333, 0.6667, 0.3952], ["Si", 0.8333, 0.1667, 0.3952], ["C", 0.1667, 0.6667, 0.3808], ["C", 0.3333, 0.0, 0.3808], ["C", 0.1667, 0.1667, 0.3808], ["C", 0.3333, 0.5, 0.3808], ["C", 0.5, 0.8333, 0.3808], ["C", 0.5, 0.3333, 0.3808], ["C", 0.6667, 0.6667, 0.3808], ["C", 0.8333, 0.0, 0.3808], ["C", 0.6667, 0.1667, 0.3808], ["C", 0.8333, 0.5, 0.3808], ["C", 0.0, 0.8333, 0.3808], ["C", 0.0, 0.3333, 0.3808], ["H", 0.1667, 0.6667, 0.3564], ["H", 0.3333, 0.0, 0.3564], ["H", 0.1667, 0.1667, 0.3564], ["H", 0.3333, 0.5, 0.3564], ["H", 0.5, 0.8333, 0.3564], ["H", 0.5, 0.3333, 0.3564], ["H", 0.6667, 0.6667, 0.3564], ["H", 0.8333, 0.0, 0.3564], ["H", 0.6667, 0.1667, 0.3564], ["H", 0.8333, 0.5, 0.3564], ["H", 0.0, 0.8333, 0.3564], ["H", 0.0, 0.3333, 0.3564], ["Si", 0.0048, 0.5071, 0.0005], ["Si", 0.1696, 0.8396, 0.9997], ["Si", 0.0038, 0.0039, 0.0001], ["Si", 0.1675, 0.3396, 0.9984], ["Si", 0.3351, 0.6729, 0.0], ["Si", 0.3341, 0.1729, 0.9987], ["Si", 0.4997, 0.5041, 0.9988], ["Si", 0.6659, 0.8355, 0.9995], ["Si", 0.5045, 0.0075, 0.998], ["Si", 0.6626, 0.3384, 0.999], ["Si", 0.8345, 0.6704, 0.9991], ["Si", 0.8349, 0.1705, 0.0002], ["C", 0.1699, 0.6734, 0.0145], ["C", 0.3364, 0.0062, 0.0131], ["C", 0.168, 0.1715, 0.0137], ["C", 0.3347, 0.5054, 0.0136], ["C", 0.5018, 0.8392, 0.0136], ["C", 0.4983, 0.3377, 0.0139], ["C", 0.667, 0.6691, 0.0136], ["C", 0.8344, 0.0014, 0.0139], ["C", 0.6679, 0.173, 0.0136], ["C", 0.8334, 0.503, 0.0133], ["C", 0.0015, 0.8361, 0.014], ["C", 0.0012, 0.338, 0.0141], ["Si", 0.1674, 0.6679, 0.0575], ["Si", 0.3341, 0.0012, 0.0568], ["Si", 0.167, 0.1676, 0.057], ["Si", 0.3336, 0.5007, 0.0569], ["Si", 0.5004, 0.8346, 0.057], ["Si", 0.4994, 0.334, 0.0571], ["Si", 0.6666, 0.6669, 0.057], ["Si", 0.8335, 1.0, 0.0572], ["Si", 0.6667, 0.1679, 0.0569], ["Si", 0.833, 0.5002, 0.0569], ["Si", 0.0002, 0.8336, 0.0572], ["Si", 0.0002, 0.334, 0.0571], ["C", 0.1667, 0.5, 0.0716], ["C", 0.3333, 0.8333, 0.0716], ["C", 0.1667, 1.0, 0.0716], ["C", 0.3333, 0.3333, 0.0716], ["C", 0.5, 0.6667, 0.0716], ["C", 0.5, 0.1667, 0.0716], ["C", 0.6667, 0.5, 0.0716], ["C", 0.8333, 0.8333, 0.0716], ["C", 0.6667, 1.0, 0.0716], ["C", 0.8333, 0.3333, 0.0716], ["C", 0.0, 0.6667, 0.0716], ["C", 0.0, 0.1667, 0.0716], ["Si", 0.1667, 0.5, 0.1148], ["Si", 0.3333, 0.8333, 0.1148], ["Si", 0.1667, 1.0, 0.1148], ["Si", 0.3333, 0.3333, 0.1148], ["Si", 0.5, 0.6667, 0.1148], ["Si", 0.5, 0.1667, 0.1148], ["Si", 0.6667, 0.5, 0.1148], ["Si", 0.8333, 0.8333, 0.1148], ["Si", 0.6667, 1.0, 0.1148], ["Si", 0.8333, 0.3333, 0.1148], ["Si", 0.0, 0.6667, 0.1148], ["Si", 0.0, 0.1667, 0.1148], ["C", 0.1667, 0.6667, 0.1292], ["C", 0.3333, 0.0, 0.1292], ["C", 0.1667, 0.1667, 0.1292], ["C", 0.3333, 0.5, 0.1292], ["C", 0.5, 0.8333, 0.1292], ["C", 0.5, 0.3333, 0.1292], ["C", 0.6667, 0.6667, 0.1292], ["C", 0.8333, 0.0, 0.1292], ["C", 0.6667, 0.1667, 0.1292], ["C", 0.8333, 0.5, 0.1292], ["C", 0.0, 0.8333, 0.1292], ["C", 0.0, 0.3333, 0.1292], ["Si", 0.1667, 0.6667, 0.1722], ["Si", 0.3333, 0.0, 0.1722], ["Si", 0.1667, 0.1667, 0.1722], ["Si", 0.3333, 0.5, 0.1722], ["Si", 0.5, 0.8333, 0.1722], ["Si", 0.5, 0.3333, 0.1722], ["Si", 0.6667, 0.6667, 0.1722], ["Si", 0.8333, 0.0, 0.1722], ["Si", 0.6667, 0.1667, 0.1722], ["Si", 0.8333, 0.5, 0.1722], ["Si", 0.0, 0.8333, 0.1722], ["Si", 0.0, 0.3333, 0.1722], ["C", 1.0, 0.5, 0.1864], ["C", 0.1667, 0.8333, 0.1864], ["C", 0.0, 0.0, 0.1864], ["C", 0.1667, 0.3333, 0.1864], ["C", 0.3333, 0.6667, 0.1864], ["C", 0.3333, 0.1667, 0.1864], ["C", 0.5, 0.5, 0.1864], ["C", 0.6667, 0.8333, 0.1864], ["C", 0.5, 1.0, 0.1864], ["C", 0.6667, 0.3333, 0.1864], ["C", 0.8333, 0.6667, 0.1864], ["C", 0.8333, 0.1667, 0.1864], ["Si", 1.0, 0.5, 0.2296], ["Si", 0.1667, 0.8333, 0.2296], ["Si", 0.0, 0.0, 0.2296], ["Si", 0.1667, 0.3333, 0.2296], ["Si", 0.3333, 0.6667, 0.2296], ["Si", 0.3333, 0.1667, 0.2296], ["Si", 0.5, 0.5, 0.2296], ["Si", 0.6667, 0.8333, 0.2296], ["Si", 0.5, 1.0, 0.2296], ["Si", 0.6667, 0.3333, 0.2296], ["Si", 0.8333, 0.6667, 0.2296], ["Si", 0.8333, 0.1667, 0.2296], ["C", 0.1667, 0.6667, 0.244], ["C", 0.3333, 0.0, 0.244], ["C", 0.1667, 0.1667, 0.244], ["C", 0.3333, 0.5, 0.244], ["C", 0.5, 0.8333, 0.244], ["C", 0.5, 0.3333, 0.244], ["C", 0.6667, 0.6667, 0.244], ["C", 0.8333, 0.0, 0.244], ["C", 0.6667, 0.1667, 0.244], ["C", 0.8333, 0.5, 0.244], ["C", 0.0, 0.8333, 0.244], ["C", 0.0, 0.3333, 0.244], ["H", 0.1667, 0.6667, 0.2684], ["H", 0.3333, 0.0, 0.2684], ["H", 0.1667, 0.1667, 0.2684], ["H", 0.3333, 0.5, 0.2684], ["H", 0.5, 0.8333, 0.2684], ["H", 0.5, 0.3333, 0.2684], ["H", 0.6667, 0.6667, 0.2684], ["H", 0.8333, 0.0, 0.2684], ["H", 0.6667, 0.1667, 0.2684], ["H", 0.8333, 0.5, 0.2684], ["H", 0.0, 0.8333, 0.2684], ["H", 0.0, 0.3333, 0.2684], ["O", 0.845, 0.8617, 0.7165], ["O", 0.8885, 0.6085, 0.8551], ["Zn", 0.3109, 0.4845, 0.753], ["O", 0.3238, 0.6827, 0.7722], ["Zr", 0.6769, 0.0705, 0.9282], ["O", 0.1583, 0.0041, 0.7159], ["O", 0.8403, 0.2146, 0.7847], ["Zn", 0.5445, 0.641, 0.8096], ["O", 0.6769, 0.3339, 0.6625], ["O", 0.6297, 0.3297, 0.7849], ["Zr", 0.4712, 0.6496, 0.9294], ["O", 0.9778, 0.1672, 0.7189], ["O", 0.533, 0.8535, 0.9091], ["O", 0.9903, 0.6732, 0.7163], ["Zr", 0.5679, 0.8739, 0.8629], ["O", 0.1306, 0.5007, 0.726], ["O", 0.0214, 0.3469, 0.8709], ["Zr", 0.1369, 0.673, 0.7518], ["O", 0.9749, 0.1231, 0.8374], ["Zn", 0.7904, 0.9914, 0.6914], ["Zn", 0.5985, 0.4561, 0.7559], ["O", 0.1762, 0.9845, 0.8499], ["O", 0.4351, 0.649, 0.8458], ["Zr", 0.8222, 0.9303, 0.8126], ["Zr", 0.0077, 0.3325, 0.8187], ["O", 0.7933, 0.2899, 0.9177], ["Zn", 0.3736, 0.0279, 0.8685], ["O", 0.6662, 0.6947, 0.9079], ["O", 0.6498, 0.4822, 0.7136], ["Zr", 0.9898, 0.8374, 0.6909], ["O", 0.3993, 0.1524, 0.9046], ["O", 0.8364, 0.6739, 0.9614], ["O", 0.0026, 0.0192, 0.7827], ["O", 0.6384, 0.0043, 0.7172], ["Zn", 0.4638, 0.3551, 0.6916], ["O", 0.0187, 0.5302, 0.9633], ["O", 0.7196, 0.8083, 0.8494], ["Zn", 0.6208, 0.2056, 0.7481], ["O", 0.2795, 0.6093, 0.9046], ["O", 0.3209, 0.8432, 0.7248], ["Zr", 0.8218, 0.4888, 0.6948], ["O", 0.8461, 0.6653, 0.6625], ["O", 0.6592, 0.8258, 0.9616], ["O", 0.823, 0.353, 0.832], ["Zn", 0.8852, 0.1348, 0.877], ["O", 0.9222, 0.7955, 0.8144], ["Zn", 0.1441, 0.1414, 0.8647], ["O", 0.1666, 0.3448, 0.9619], ["O", 0.3324, 0.6634, 0.6627], ["Zr", 0.9655, 0.3101, 0.7477], ["O", 0.824, 0.153, 0.6621], ["Zr", 0.1751, 0.687, 0.9314], ["Zr", 0.6383, 0.1576, 0.8131], ["Zn", 0.701, 0.6164, 0.8696], ["O", 0.2848, 0.3255, 0.8435], ["O", 0.466, 0.1728, 0.7191], ["O", 0.4983, 0.5052, 0.6618], ["Zr", 0.8328, 0.5681, 0.807], ["O", 0.6492, 0.8178, 0.7807], ["O", 0.5211, 0.0189, 0.961], ["Zn", 0.2938, 0.7264, 0.8157], ["O", 0.8441, 0.0275, 0.915], ["O", 0.9718, 0.5209, 0.7775], ["O", 0.3344, 0.1686, 0.6639], ["Zn", 0.0448, 0.7745, 0.8755], ["O", 0.7705, 0.6306, 0.7699], ["O", 0.1622, 0.5342, 0.8316], ["O", 0.9952, 0.8674, 0.9071], ["O", 0.6273, 0.5187, 0.8283], ["Zn", 0.6735, 0.1593, 0.6862], ["O", 0.5097, 0.6835, 0.7268], ["Zn", 0.9927, 0.0212, 0.7415], ["O", 0.0118, 0.0002, 0.9622], ["Zr", 0.8462, 0.4092, 0.8798], ["O", 0.1752, 0.8464, 0.9617], ["O", 0.1466, 0.1595, 0.9075], ["O", 0.6682, 0.8328, 0.6622], ["Zr", 0.4391, 0.322, 0.8162], ["O", 0.9919, 0.5785, 0.9063], ["Zn", 0.836, 0.475, 0.9425], ["O", 0.4969, 0.192, 0.8381], ["Zn", 0.6979, 0.7269, 0.7447], ["O", 0.1682, 0.8532, 0.663], ["Zn", 0.1478, 0.2032, 0.6912], ["O", 0.4909, 0.0106, 0.6622], ["O", 0.9881, 0.4976, 0.6628], ["Zn", 0.1612, 0.5066, 0.6826], ["O", 0.6764, 0.0924, 0.8784], ["Zr", 0.496, 0.3489, 0.9252], ["O", 0.4493, 0.4683, 0.7807], ["O", 0.687, 0.0068, 0.8253], ["Zn", 0.3123, 0.184, 0.7455], ["Zn", 0.0248, 0.1857, 0.9397], ["O", 0.4974, 0.5065, 0.9608], ["O", 0.2326, 0.8617, 0.9026], ["Zr", 0.2654, 0.4841, 0.8686], ["Zr", 0.3411, 0.9936, 0.6942], ["O", 0.1226, 0.3562, 0.7789], ["O", 0.4046, 0.8918, 0.8426], ["O", 0.5365, 0.0352, 0.775], ["O", 0.3057, 0.3298, 0.7211], ["Zr", 0.5061, 0.8601, 0.7493], ["O", 0.1767, 0.8142, 0.7869], ["O", 0.3341, 0.6785, 0.9621], ["O", 0.6475, 0.3512, 0.9615], ["O", 0.0018, 0.0032, 0.6624], ["Zr", 0.8323, 0.8339, 0.9329], ["Zr", 0.133, 0.9548, 0.8051], ["O", 0.3031, 0.1502, 0.7876], ["O", 0.4086, 0.4606, 0.9028], ["O", 0.6697, 0.4356, 0.8965], ["O", 0.8355, 0.1603, 0.9633], ["Zr", 0.201, 0.0186, 0.9276], ["Zn", 0.5046, 0.6717, 0.6835], ["O", 0.7979, 0.3196, 0.7213], ["O", 0.1644, 0.3432, 0.6617], ["O", 0.3353, 0.1781, 0.9609]]}, "structure_after_r2scan": {"lattice_angstrom": [[9.228, 5.328, 0.0], [-9.228, 5.328, 0.0], [0.0, 0.0, 43.863]], "sites_fractional": [["Si", 0.9955, 0.4974, 0.6253], ["Si", 0.1659, 0.8344, 0.6252], ["Si", 0.9996, 0.0013, 0.625], ["Si", 0.1656, 0.3344, 0.6247], ["Si", 0.3325, 0.6659, 0.6255], ["Si", 0.3326, 0.1666, 0.6265], ["Si", 0.498, 0.4988, 0.6249], ["Si", 0.6676, 0.8339, 0.6253], ["Si", 0.4978, 0.9998, 0.6245], ["Si", 0.6658, 0.3314, 0.6246], ["Si", 0.8314, 0.664, 0.6247], ["Si", 0.8319, 0.1636, 0.6253], ["C", 0.1647, 0.6661, 0.6118], ["C", 0.3315, 0.0001, 0.6109], ["C", 0.1668, 0.1672, 0.6114], ["C", 0.3324, 0.5002, 0.6103], ["C", 0.4993, 0.8333, 0.6113], ["C", 0.4989, 0.3319, 0.6113], ["C", 0.666, 0.666, 0.611], ["C", 0.8336, 0.9993, 0.6106], ["C", 0.6656, 0.1652, 0.6107], ["C", 0.8312, 0.4986, 0.6105], ["C", 0.9986, 0.8329, 0.6112], ["C", 0.9977, 0.3324, 0.6109], ["Si", 0.1663, 0.6665, 0.5679], ["Si", 0.3329, 0.0001, 0.5676], ["Si", 0.1669, 0.1668, 0.5678], ["Si", 0.3331, 0.5001, 0.5675], ["Si", 0.4998, 0.8331, 0.5678], ["Si", 0.4995, 0.3328, 0.5678], ["Si", 0.6666, 0.6665, 0.5677], ["Si", 0.8334, 0.9998, 0.5675], ["Si", 0.6665, 0.1663, 0.5675], ["Si", 0.8329, 0.4996, 0.5674], ["Si", 0.9996, 0.8332, 0.5676], ["Si", 0.9994, 0.3331, 0.5677], ["C", 0.1667, 0.5, 0.5531], ["C", 0.3333, 0.8333, 0.5531], ["C", 0.1667, 1.0, 0.5531], ["C", 0.3333, 0.3333, 0.5531], ["C", 0.5, 0.6667, 0.5531], ["C", 0.5, 0.1667, 0.5531], ["C", 0.6667, 0.5, 0.5531], ["C", 0.8333, 0.8333, 0.5531], ["C", 0.6667, 1.0, 0.5531], ["C", 0.8333, 0.3333, 0.5531], ["C", 0.0, 0.6667, 0.5531], ["C", 0.0, 0.1667, 0.5531], ["Si", 0.1667, 0.5, 0.51], ["Si", 0.3333, 0.8333, 0.51], ["Si", 0.1667, 1.0, 0.51], ["Si", 0.3333, 0.3333, 0.51], ["Si", 0.5, 0.6667, 0.51], ["Si", 0.5, 0.1667, 0.51], ["Si", 0.6667, 0.5, 0.51], ["Si", 0.8333, 0.8333, 0.51], ["Si", 0.6667, 1.0, 0.51], ["Si", 0.8333, 0.3333, 0.51], ["Si", 0.0, 0.6667, 0.51], ["Si", 0.0, 0.1667, 0.51], ["C", 0.1667, 0.6667, 0.4956], ["C", 0.3333, 0.0, 0.4956], ["C", 0.1667, 0.1667, 0.4956], ["C", 0.3333, 0.5, 0.4956], ["C", 0.5, 0.8333, 0.4956], ["C", 0.5, 0.3333, 0.4956], ["C", 0.6667, 0.6667, 0.4956], ["C", 0.8333, 0.0, 0.4956], ["C", 0.6667, 0.1667, 0.4956], ["C", 0.8333, 0.5, 0.4956], ["C", 0.0, 0.8333, 0.4956], ["C", 0.0, 0.3333, 0.4956], ["Si", 0.1667, 0.6667, 0.4525], ["Si", 0.3333, 0.0, 0.4525], ["Si", 0.1667, 0.1667, 0.4525], ["Si", 0.3333, 0.5, 0.4525], ["Si", 0.5, 0.8333, 0.4525], ["Si", 0.5, 0.3333, 0.4525], ["Si", 0.6667, 0.6667, 0.4525], ["Si", 0.8333, 0.0, 0.4525], ["Si", 0.6667, 0.1667, 0.4525], ["Si", 0.8333, 0.5, 0.4525], ["Si", 0.0, 0.8333, 0.4525], ["Si", 0.0, 0.3333, 0.4525], ["C", 1.0, 0.5, 0.4383], ["C", 0.1667, 0.8333, 0.4383], ["C", 0.0, 0.0, 0.4383], ["C", 0.1667, 0.3333, 0.4383], ["C", 0.3333, 0.6667, 0.4383], ["C", 0.3333, 0.1667, 0.4383], ["C", 0.5, 0.5, 0.4383], ["C", 0.6667, 0.8333, 0.4383], ["C", 0.5, 1.0, 0.4383], ["C", 0.6667, 0.3333, 0.4383], ["C", 0.8333, 0.6667, 0.4383], ["C", 0.8333, 0.1667, 0.4383], ["Si", 1.0, 0.5, 0.3952], ["Si", 0.1667, 0.8333, 0.3952], ["Si", 0.0, 0.0, 0.3952], ["Si", 0.1667, 0.3333, 0.3952], ["Si", 0.3333, 0.6667, 0.3952], ["Si", 0.3333, 0.1667, 0.3952], ["Si", 0.5, 0.5, 0.3952], ["Si", 0.6667, 0.8333, 0.3952], ["Si", 0.5, 1.0, 0.3952], ["Si", 0.6667, 0.3333, 0.3952], ["Si", 0.8333, 0.6667, 0.3952], ["Si", 0.8333, 0.1667, 0.3952], ["C", 0.1667, 0.6667, 0.3808], ["C", 0.3333, 0.0, 0.3808], ["C", 0.1667, 0.1667, 0.3808], ["C", 0.3333, 0.5, 0.3808], ["C", 0.5, 0.8333, 0.3808], ["C", 0.5, 0.3333, 0.3808], ["C", 0.6667, 0.6667, 0.3808], ["C", 0.8333, 0.0, 0.3808], ["C", 0.6667, 0.1667, 0.3808], ["C", 0.8333, 0.5, 0.3808], ["C", 0.0, 0.8333, 0.3808], ["C", 0.0, 0.3333, 0.3808], ["H", 0.1667, 0.6667, 0.3564], ["H", 0.3333, 0.0, 0.3564], ["H", 0.1667, 0.1667, 0.3564], ["H", 0.3333, 0.5, 0.3564], ["H", 0.5, 0.8333, 0.3564], ["H", 0.5, 0.3333, 0.3564], ["H", 0.6667, 0.6667, 0.3564], ["H", 0.8333, 0.0, 0.3564], ["H", 0.6667, 0.1667, 0.3564], ["H", 0.8333, 0.5, 0.3564], ["H", 0.0, 0.8333, 0.3564], ["H", 0.0, 0.3333, 0.3564], ["Si", 0.0039, 0.5023, 0.0008], ["Si", 0.1691, 0.8345, 0.9999], ["Si", 0.0032, 0.999, 0.0003], ["Si", 0.1661, 0.3342, 0.9984], ["Si", 0.3349, 0.6677, 0.0003], ["Si", 0.3334, 0.1678, 0.999], ["Si", 0.4992, 0.4991, 0.9993], ["Si", 0.6658, 0.831, 0.9996], ["Si", 0.5042, 0.0027, 0.9982], ["Si", 0.6628, 0.3341, 0.9994], ["Si", 0.8343, 0.666, 0.9996], ["Si", 0.834, 0.1655, 0.0001], ["C", 0.1696, 0.6689, 0.0145], ["C", 0.336, 0.0017, 0.0131], ["C", 0.1675, 0.1673, 0.0137], ["C", 0.3338, 0.5005, 0.0136], ["C", 0.5014, 0.8349, 0.0136], ["C", 0.498, 0.3332, 0.014], ["C", 0.6667, 0.6652, 0.0138], ["C", 0.8342, 0.9977, 0.0139], ["C", 0.6677, 0.169, 0.0136], ["C", 0.8333, 0.4991, 0.0136], ["C", 0.0016, 0.8322, 0.0142], ["C", 0.0002, 0.3335, 0.0141], ["Si", 0.1674, 0.6673, 0.0575], ["Si", 0.334, 0.0004, 0.0567], ["Si", 0.1669, 0.1669, 0.0569], ["Si", 0.3333, 0.4998, 0.0569], ["Si", 0.5003, 0.8337, 0.057], ["Si", 0.4993, 0.3331, 0.0571], ["Si", 0.6665, 0.6663, 0.0571], ["Si", 0.8334, 0.9992, 0.0571], ["Si", 0.6667, 0.1673, 0.0569], ["Si", 0.8329, 0.4994, 0.057], ["Si", 0.0002, 0.833, 0.0573], ["Si", 1.0, 0.3332, 0.0571], ["C", 0.1667, 0.5, 0.0716], ["C", 0.3333, 0.8333, 0.0716], ["C", 0.1667, 1.0, 0.0716], ["C", 0.3333, 0.3333, 0.0716], ["C", 0.5, 0.6667, 0.0716], ["C", 0.5, 0.1667, 0.0716], ["C", 0.6667, 0.5, 0.0716], ["C", 0.8333, 0.8333, 0.0716], ["C", 0.6667, 1.0, 0.0716], ["C", 0.8333, 0.3333, 0.0716], ["C", 0.0, 0.6667, 0.0716], ["C", 0.0, 0.1667, 0.0716], ["Si", 0.1667, 0.5, 0.1148], ["Si", 0.3333, 0.8333, 0.1148], ["Si", 0.1667, 1.0, 0.1148], ["Si", 0.3333, 0.3333, 0.1148], ["Si", 0.5, 0.6667, 0.1148], ["Si", 0.5, 0.1667, 0.1148], ["Si", 0.6667, 0.5, 0.1148], ["Si", 0.8333, 0.8333, 0.1148], ["Si", 0.6667, 1.0, 0.1148], ["Si", 0.8333, 0.3333, 0.1148], ["Si", 0.0, 0.6667, 0.1148], ["Si", 0.0, 0.1667, 0.1148], ["C", 0.1667, 0.6667, 0.1292], ["C", 0.3333, 0.0, 0.1292], ["C", 0.1667, 0.1667, 0.1292], ["C", 0.3333, 0.5, 0.1292], ["C", 0.5, 0.8333, 0.1292], ["C", 0.5, 0.3333, 0.1292], ["C", 0.6667, 0.6667, 0.1292], ["C", 0.8333, 0.0, 0.1292], ["C", 0.6667, 0.1667, 0.1292], ["C", 0.8333, 0.5, 0.1292], ["C", 0.0, 0.8333, 0.1292], ["C", 0.0, 0.3333, 0.1292], ["Si", 0.1667, 0.6667, 0.1722], ["Si", 0.3333, 0.0, 0.1722], ["Si", 0.1667, 0.1667, 0.1722], ["Si", 0.3333, 0.5, 0.1722], ["Si", 0.5, 0.8333, 0.1722], ["Si", 0.5, 0.3333, 0.1722], ["Si", 0.6667, 0.6667, 0.1722], ["Si", 0.8333, 0.0, 0.1722], ["Si", 0.6667, 0.1667, 0.1722], ["Si", 0.8333, 0.5, 0.1722], ["Si", 0.0, 0.8333, 0.1722], ["Si", 0.0, 0.3333, 0.1722], ["C", 1.0, 0.5, 0.1864], ["C", 0.1667, 0.8333, 0.1864], ["C", 0.0, 0.0, 0.1864], ["C", 0.1667, 0.3333, 0.1864], ["C", 0.3333, 0.6667, 0.1864], ["C", 0.3333, 0.1667, 0.1864], ["C", 0.5, 0.5, 0.1864], ["C", 0.6667, 0.8333, 0.1864], ["C", 0.5, 1.0, 0.1864], ["C", 0.6667, 0.3333, 0.1864], ["C", 0.8333, 0.6667, 0.1864], ["C", 0.8333, 0.1667, 0.1864], ["Si", 1.0, 0.5, 0.2296], ["Si", 0.1667, 0.8333, 0.2296], ["Si", 0.0, 0.0, 0.2296], ["Si", 0.1667, 0.3333, 0.2296], ["Si", 0.3333, 0.6667, 0.2296], ["Si", 0.3333, 0.1667, 0.2296], ["Si", 0.5, 0.5, 0.2296], ["Si", 0.6667, 0.8333, 0.2296], ["Si", 0.5, 1.0, 0.2296], ["Si", 0.6667, 0.3333, 0.2296], ["Si", 0.8333, 0.6667, 0.2296], ["Si", 0.8333, 0.1667, 0.2296], ["C", 0.1667, 0.6667, 0.244], ["C", 0.3333, 0.0, 0.244], ["C", 0.1667, 0.1667, 0.244], ["C", 0.3333, 0.5, 0.244], ["C", 0.5, 0.8333, 0.244], ["C", 0.5, 0.3333, 0.244], ["C", 0.6667, 0.6667, 0.244], ["C", 0.8333, 0.0, 0.244], ["C", 0.6667, 0.1667, 0.244], ["C", 0.8333, 0.5, 0.244], ["C", 0.0, 0.8333, 0.244], ["C", 0.0, 0.3333, 0.244], ["H", 0.1667, 0.6667, 0.2684], ["H", 0.3333, 0.0, 0.2684], ["H", 0.1667, 0.1667, 0.2684], ["H", 0.3333, 0.5, 0.2684], ["H", 0.5, 0.8333, 0.2684], ["H", 0.5, 0.3333, 0.2684], ["H", 0.6667, 0.6667, 0.2684], ["H", 0.8333, 0.0, 0.2684], ["H", 0.6667, 0.1667, 0.2684], ["H", 0.8333, 0.5, 0.2684], ["H", 0.0, 0.8333, 0.2684], ["H", 0.0, 0.3333, 0.2684], ["O", 0.843, 0.8532, 0.7172], ["O", 0.8912, 0.5903, 0.8543], ["Zn", 0.3026, 0.4607, 0.7541], ["O", 0.3202, 0.6619, 0.7714], ["Zr", 0.6746, 0.0556, 0.9287], ["O", 0.1564, 0.9902, 0.7168], ["O", 0.8364, 0.1933, 0.7844], ["Zn", 0.5387, 0.6156, 0.8093], ["O", 0.6738, 0.3305, 0.6625], ["O", 0.6236, 0.3012, 0.785], ["Zr", 0.4698, 0.6353, 0.9298], ["O", 0.9721, 0.1559, 0.719], ["O", 0.5315, 0.838, 0.9093], ["O", 0.9868, 0.6641, 0.7162], ["Zr", 0.5639, 0.8505, 0.863], ["O", 0.1303, 0.4878, 0.7258], ["O", 0.0206, 0.3272, 0.8712], ["Zr", 0.1339, 0.6579, 0.7506], ["O", 0.9697, 0.1004, 0.8375], ["Zn", 0.7905, 0.9891, 0.6922], ["Zn", 0.5938, 0.4264, 0.7562], ["O", 0.1703, 0.9607, 0.8498], ["O", 0.4336, 0.6236, 0.8463], ["Zr", 0.8164, 0.9053, 0.8123], ["Zr", 0.0068, 0.3084, 0.8188], ["O", 0.7883, 0.2743, 0.9169], ["Zn", 0.3694, 0.0039, 0.8693], ["O", 0.6648, 0.6793, 0.9087], ["O", 0.6443, 0.4736, 0.714], ["Zr", 0.9865, 0.8304, 0.691], ["O", 0.4007, 0.1383, 0.9052], ["O", 0.8362, 0.6683, 0.9621], ["O", 0.9977, 0.9953, 0.783], ["O", 0.6342, 0.9999, 0.7184], ["Zn", 0.4591, 0.3477, 0.6915], ["O", 0.0171, 0.5225, 0.9635], ["O", 0.7173, 0.7848, 0.8496], ["Zn", 0.6151, 0.1704, 0.7476], ["O", 0.2774, 0.5923, 0.905], ["O", 0.3181, 0.83, 0.7251], ["Zr", 0.8171, 0.4806, 0.6949], ["O", 0.8426, 0.6601, 0.6628], ["O", 0.6602, 0.8196, 0.9617], ["O", 0.8227, 0.3324, 0.8318], ["Zn", 0.8791, 0.1152, 0.8765], ["O", 0.9178, 0.7713, 0.8139], ["Zn", 0.1381, 0.1173, 0.8648], ["O", 0.1633, 0.3356, 0.9618], ["O", 0.3318, 0.6622, 0.6631], ["Zr", 0.958, 0.301, 0.748], ["O", 0.8237, 0.151, 0.6624], ["Zr", 0.1757, 0.6746, 0.9318], ["Zr", 0.6362, 0.1356, 0.8137], ["Zn", 0.6962, 0.5962, 0.8701], ["O", 0.2822, 0.302, 0.844], ["O", 0.462, 0.1592, 0.7204], ["O", 0.4966, 0.5002, 0.662], ["Zr", 0.8285, 0.5448, 0.8069], ["O", 0.6443, 0.7926, 0.7808], ["O", 0.5209, 0.0114, 0.9611], ["Zn", 0.2856, 0.7029, 0.8155], ["O", 0.8448, 0.0161, 0.9152], ["O", 0.967, 0.4971, 0.7749], ["O", 0.333, 0.1641, 0.6645], ["Zn", 0.0417, 0.7579, 0.8758], ["O", 0.7641, 0.6042, 0.7698], ["O", 0.1604, 0.5094, 0.8313], ["O", 0.996, 0.8529, 0.9078], ["O", 0.6248, 0.4934, 0.8283], ["Zn", 0.6716, 0.1549, 0.6855], ["O", 0.5146, 0.6752, 0.7258], ["Zn", 0.9904, 0.0152, 0.7422], ["O", 0.0106, 0.9915, 0.9623], ["Zr", 0.8485, 0.3949, 0.8793], ["O", 0.1754, 0.837, 0.9618], ["O", 0.1478, 0.1465, 0.9076], ["O", 0.6696, 0.8328, 0.6625], ["Zr", 0.4348, 0.297, 0.8166], ["O", 0.9924, 0.5637, 0.9061], ["Zn", 0.836, 0.4586, 0.9419], ["O", 0.4908, 0.1655, 0.8383], ["Zn", 0.6965, 0.7023, 0.7437], ["O", 0.1669, 0.8487, 0.6634], ["Zn", 0.1422, 0.1952, 0.6906], ["O", 0.4901, 0.0071, 0.6625], ["O", 0.9855, 0.494, 0.6631], ["Zn", 0.1594, 0.5032, 0.6822], ["O", 0.672, 0.0705, 0.8778], ["Zr", 0.4967, 0.3352, 0.9258], ["O", 0.4442, 0.4433, 0.7808], ["O", 0.6821, 0.9818, 0.8252], ["Zn", 0.3051, 0.1672, 0.7458], ["Zn", 0.0243, 0.1752, 0.9394], ["O", 0.4958, 0.497, 0.9613], ["O", 0.2341, 0.8492, 0.903], ["Zr", 0.263, 0.4619, 0.8696], ["Zr", 0.3394, 0.9826, 0.6947], ["O", 0.1166, 0.3339, 0.7784], ["O", 0.3968, 0.8621, 0.8438], ["O", 0.5307, 0.0078, 0.7767], ["O", 0.2993, 0.3135, 0.7214], ["Zr", 0.5016, 0.838, 0.7493], ["O", 0.1706, 0.7852, 0.7884], ["O", 0.3345, 0.6697, 0.9622], ["O", 0.6494, 0.3455, 0.9617], ["O", 0.0019, 0.0004, 0.6631], ["Zr", 0.8323, 0.8223, 0.9334], ["Zr", 0.128, 0.9299, 0.8051], ["O", 0.2968, 0.1269, 0.7878], ["O", 0.4071, 0.4443, 0.9034], ["O", 0.671, 0.4228, 0.8963], ["O", 0.8329, 0.1518, 0.9632], ["Zr", 0.2021, 0.0072, 0.9281], ["Zn", 0.5059, 0.6685, 0.6827], ["O", 0.7922, 0.3092, 0.7209], ["O", 0.1641, 0.3402, 0.662], ["O", 0.3356, 0.1697, 0.9611]]}, "definitions": "The barrier for holes is the channel's valence edge less the insulator's, and that for electrons is the insulator's conduction edge less the channel's. By our own rule, the glass's valence edge passes over one filled level for every 20 anions, which in oxides usually puts it 0.2 to 0.7 eV under the highest, and with nitrogen can put it further. Its conduction edge passes over up to as many empty levels that are spread over fewer than ten atoms.", "run_times": ["r²SCAN and HSE06 on the channel's crystal (8 atoms): 8 s on 16 vCPUs (Intel Xeon).", "melt, quench and vibrations of the glass with PET-MAD, 6 runs (115 atoms): 921 to 3,405 s each on 4 vCPUs (AMD EPYC, Intel Xeon).", "r²SCAN relaxation of the glass in the DFT code, 6 runs (115 atoms): 281 to 724 s each on 16 vCPUs (Intel Xeon).", "levels of the glass in the DFT code, once with HSE06 and twice with dielectric-dependent PBE0, 6 runs (115 atoms): 456 to 703 s each on 16 vCPUs (Intel Xeon).", "melt and quench of the insulator on the channel with PET-MAD, 10 runs (285 atoms): 1,230 to 1,763 s each on 16 vCPUs (AMD EPYC).", "r²SCAN relaxation of the stack in the DFT code, 10 runs (381 atoms): 148 to 641 s each on 16 vCPUs (AMD EPYC, Intel Xeon)."]}